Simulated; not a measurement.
{"formula": "HfTiN2", "space_group": "R-3m", "property": "electric field gradients and quadrupole couplings", "method": {"name": "r²SCAN", "program": "dft", "known_error": "In our tests on 74 crystals, 83 quadrupole couplings of various elements lay typically 10% from the measured ones, and within 25% four times in five, though small ones can be far off."}, "notes": ["The gradients are for atoms at rest. Vzz is the tensor's principal value of largest size. A coupling is the size of eQVzz/h, for the isotope's tabulated quadrupole moment Q (Stone, IAEA, INDC(NDS)-0833, 2021).", "Spin–orbit coupling is left out, which can move the gradients at and beside Hf. In our tests it moved some heavy elements' by next to nothing, and Bi's in Bi₂Se₃ by over half."], "caution": "Some of these results are doubtful; see the notes after them.", "structure": {"cell": {"a": 3.119, "c": 15.106}, "sites": [["Hf", "3a", 0, 0, 0], ["Ti", "3b", 0, 0, 0.5], ["N", "6c", 0, 0, 0.2474]], "relaxed_in": "r²SCAN", "starting_structure": "a calculated one from the Materials Project"}, "values": {"sites": {"Hf": {"Vzz_1e21_V_per_m2": 0.21, "asymmetry": 0.0, "isotope": "177Hf", "quadrupole_coupling_size_MHz": 16.9, "highest_NQR_line_MHz": 3.61}, "Ti": {"Vzz_1e21_V_per_m2": -0.1, "asymmetry": 0.0, "isotope": "49Ti", "quadrupole_coupling_size_MHz": 0.624, "highest_NQR_line_MHz": 0.134}, "N": {"Vzz_1e21_V_per_m2": -0.03}}}, "ground_state": {"method": "r²SCAN", "program": "dft", "energy_above_hull_meV_per_atom": 41, "magnetic_order": "none"}, "notes_on_the_results": {"notes": ["At N, a coarser mesh of k-points changes the gradient by 26%.", "By Löwdin's projections, N's p orbital along the axis of Vzz holds 1.43 electrons, and the two across it 1.43 each on average. These counts move charge from anions to cations, so they compare only between sites with like neighbours, and to about 0.03 electron. In our tests an imbalance of under 0.2 electron followed the gradient poorly.", "At Hf and Ti, a coarser mesh of k-points may change the gradient by up to a quarter, or by 0.04 × 10²¹ V/m² where it is small.", "At N the asymmetry comes out as 0.00, with Vzz along c, and 14N's coupling and highest NQR line as 0.015 and 0.011 MHz. Only Vzz is given as a value, and it shows only that the gradient is near zero, since in a metal so small a one may be mostly the k-mesh's noise."]}, "run_times": {"this_property": ["r²SCAN single point with electric field gradients (4 atoms, 23,328 k-points): 16 s on 16 vCPUs (AMD EPYC).", "r²SCAN single point with electric field gradients (4 atoms, 8,788 k-points): 23 s on 4 vCPUs (AMD EPYC).", "r²SCAN single point (4 atoms, 5,324 k-points): 12 s on 4 vCPUs (AMD EPYC).", "Together these used 6.6 vCPU-minutes."]}}